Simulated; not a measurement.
{"formula": "CsK4CuSb2", "space_group": "R-3m", "property": "electric field gradients and quadrupole couplings", "method": {"name": "r²SCAN+rVV10", "program": "dft", "known_error": "In our tests on 74 crystals, 83 quadrupole couplings of various elements lay typically 10% from the measured ones, and within 25% four times in five, though small ones can be far off."}, "notes": ["The gradients are for atoms at rest. Vzz is the tensor's principal value of largest size. A coupling is the size of eQVzz/h, for the isotope's tabulated quadrupole moment Q (Stone, IAEA, INDC(NDS)-0833, 2021). A site's number counts its element's sites in the structure's order.", "Spin–orbit coupling is left out, which can move the gradients at and beside Sb. In our tests it moved some heavy elements' by next to nothing, and Bi's in Bi₂Se₃ by over half.", "The remaining notes are on the crystal's structure and ground state.", "The gap in r²SCAN+rVV10 is typically 20 to 30% too narrow, by our tests.", "With spin–orbit coupling a gap in r²SCAN+rVV10 is usually too narrow, so it needn't be nearer the real one than the gap without."], "structure": {"cell": {"a": 5.956, "c": 28.377}, "sites": [["Cs", "3a", 0, 0, 0], ["K", "6c", 0, 0, 0.1374], ["K", "6c", 0, 0, 0.2821], ["Cu", "3b", 0, 0, 0.5], ["Sb", "6c", 0, 0, 0.4131]], "relaxed_in": "r²SCAN+rVV10", "starting_structure": "a calculated one from the Open Quantum Materials Database"}, "values": {"sites": {"Cs": {"Vzz_1e21_V_per_m2": 0.032, "asymmetry": 0.0, "isotope": "133Cs", "quadrupole_coupling_size_MHz": 0.0027, "highest_NQR_line_MHz": 0.0006}, "K1": {"Vzz_1e21_V_per_m2": 2.09, "asymmetry": 0.0, "isotope": "39K", "quadrupole_coupling_size_MHz": 3.05, "highest_NQR_line_MHz": 1.52}, "K2": {"Vzz_1e21_V_per_m2": 1.14, "asymmetry": 0.0, "isotope": "39K", "quadrupole_coupling_size_MHz": 1.67, "highest_NQR_line_MHz": 0.833}, "Cu": {"Vzz_1e21_V_per_m2": -8.01, "asymmetry": 0.0, "Vzz_axis": "along c (towards a neighbouring Sb)", "isotope": "63Cu", "quadrupole_coupling_size_MHz": 42.6, "highest_NQR_line_MHz": 21.3}, "Sb": {"Vzz_1e21_V_per_m2": 1.15, "asymmetry": 0.0, "isotope": "121Sb", "quadrupole_coupling_size_MHz": 15.1, "highest_NQR_line_MHz": 4.52}}}, "ground_state": {"method": "r²SCAN+rVV10", "program": "dft", "energy_above_hull_meV_per_atom": 10, "magnetic_order": "none"}, "notes_on_the_results": {"notes": ["By Löwdin's projections, Cu's d orbitals hold 9.84 electrons, and dxy + dx²−y² − (dxz + dyz)/2 − dz² is +0.11, with z along the axis of Vzz. These counts move charge from anions to cations, so they compare only between sites with like neighbours, and to about 0.03 electron. A positive imbalance makes Vzz more positive, but uneven p orbitals, which aren't counted, often outweigh it."]}, "run_times": {"this_property": ["r²SCAN+rVV10 single point with electric field gradients (8 atoms, 196 k-points): 35 s on 4 vCPUs (Intel Xeon).", "r²SCAN+rVV10 single point (8 atoms, 196 k-points): 48 s on 4 vCPUs (Intel Xeon).", "Together these used 5.5 vCPU-minutes."]}}